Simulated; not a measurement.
{"formula": "Zr3Co8Ir", "space_group": "R3m", "property": "relaxed structure and formation energy", "method": {"name": "r²SCAN", "program": "dft", "known_error": "On magnetic metals in our tests, it missed measured formation enthalpies by 0.08 eV per atom and volumes by 2% on average. Its competing phases and elements may have used any of our builds. Put on one zero, their energies agreed within 0.13 meV per atom in nine of ten, but about one magnetic run in fifty ended in another state."}, "notes": ["A learned potential took the relaxation's first steps, and DFT finished it. No distortion of lower symmetry was looked for, except any that an order of spins or orbitals brings, so the crystal may be unstable against one.", "The values with spin–orbit coupling rest on a further run, with no atom moved and the spins started along c. All the others leave it out.", "The hull is built from a list of measured and predicted phases of these elements, in the same method. Most of those were relaxed by a learned potential and then loosely by DFT, which in a few left the potential's cell as it was.", "In our tests the cohesive energies of 22 transition metals missed by 0.4 eV per atom on average, and a compound carries its elements' errors in proportion.", "The states at the Fermi level are averaged over about 0.1 eV.", "A label such as Zr1 counts that element's sites, in the structure's order.", "The formation energy is relative to ω-Zr (lower in r²SCAN than its usual form), ferromagnetic fcc Co (lower in r²SCAN than its usual form) and fcc Ir.", "Our list of phases has no other structure of this formula, so none was compared.", "r²SCAN puts the magnetic metals Cr, Fe and Co too low in energy beside many of their compounds, so one that has been made can seem unstable, most of all where that element is among its competing phases. In our tests, the formation energies of CoSb, Co₂P, Zr₂Co, HfCo₂, FeGe, FeSi and Cr₃Si lay about 0.1 to 0.2 eV per atom above measured ones, but those of Pt's alloys with Cr or Fe (CrPt₃, FePt, FePt₃ and Fe₃Pt) lay about as far below.", "r²SCAN can give a metal moments that are too large, or that the real one lacks, and can choose the wrong order."], "values": {"formation_energy_eV_per_atom": -0.248, "energy_above_hull_meV_per_atom": 72, "cohesive_energy_eV_per_atom": 5.42, "band_gap_eV": 0.0, "states_at_fermi_level_per_eV_per_atom": 0.72, "unenhanced_sommerfeld_coefficient_mJ_per_K2_per_mol_of_atoms": 1.69, "density_g_per_cm3": 9.63, "volume_Å3_per_atom": 13.47, "magnetic_order": "ferromagnetic", "kind_of_order_is_decided_in_this_method": true, "net_moment_μB_per_formula_unit": 10.88, "formation_energy_with_spin_orbit_eV_per_atom": -0.248, "band_gap_with_spin_orbit_eV": 0.0, "states_at_fermi_level_with_spin_orbit_per_eV_per_atom": 0.76, "dimensions_of_bonding": 3, "is_polar": true, "nearest_neighbours_Å": {"Co–Co": 2.39, "Zr–Co": 2.69, "Co–Ir": 2.76}, "neighbours": {"Zr1": "12 Co (3 at 2.69, 3 at 2.82 and 6 at 2.93 Å), 3 Ir at 2.90 Å and 1 Zr at 3.11 Å", "Zr2": "12 Co (6 at 2.84, 3 at 2.85 and 3 at 2.86 Å) and 4 Zr (3 at 3.06 and 1 at 3.11 Å)", "Zr3": "12 Co (6 at 2.75, 3 at 2.90 and 3 at 3.04 Å), 1 Ir at 2.82 Å and 3 Zr at 3.06 Å", "Co1": "6 Co (3 at 2.39 and 3 at 2.43 Å), 3 Zr at 2.82 Å and 3 Ir at 2.84 Å [icosahedron]", "Co2": "6 Co (3 at 2.42 and 3 at 2.46 Å) and 6 Zr (3 at 2.85 and 3 at 2.90 Å) [icosahedron]", "Co3": "6 Co (1 at 2.39, 3 at 2.42 and 2 at 2.43 Å), 1 Ir at 2.76 Å and 5 Zr (2 at 2.84, 2 at 2.93 and 1 at 3.04 Å) [icosahedron]", "Co4": "6 Co (2 at 2.40, 1 at 2.43 and 3 at 2.46 Å), 4 Zr (1 at 2.69, 2 at 2.75 and 1 at 2.86 Å) and 2 Ir at 2.87 Å [icosahedron]", "Ir": "12 Co (3 at 2.76, 3 at 2.84 and 6 at 2.87 Å) and 4 Zr (1 at 2.82 and 3 at 2.90 Å)"}, "lowest_mixture_of_other_formulas": [{"formula": "Zr6Co23", "space_group": "Fm-3m", "share_of_atoms": 0.806, "formation_energy_eV_per_atom": -0.195, "structure_is_from": "the Materials Project"}, {"formula": "ZrIr", "space_group": "Cmcm", "share_of_atoms": 0.167, "formation_energy_eV_per_atom": -0.972, "structure_is_from": "the Materials Project"}, {"formula": "Co", "share_of_atoms": 0.028}], "energy_above_that_mixture_meV_per_atom": 72}, "structure": {"cell": {"a": 4.859, "c": 23.711}, "sites": [["Zr", "3a", 0, 0, 0], ["Zr", "3a", 0, 0, 0.1312], ["Zr", "3a", 0, 0, 0.5161], ["Co", "3a", 0, 0, 0.3209], ["Co", "3a", 0, 0, 0.8188], ["Co", "9b", 0.167, 0.833, 0.4022], ["Co", "9b", 0.1685, 0.8315, 0.9035], ["Ir", "3a", 0, 0, 0.635]], "relaxed_in": "r²SCAN", "before_relaxation": {"source": "a calculated one from the Alexandria database", "space_group": "R3m", "cell": {"a": 4.857, "c": 23.86}, "sites": [["Zr", "3a", 0, 0, 0], ["Zr", "3a", 0, 0, 0.1301], ["Zr", "3a", 0, 0, 0.5156], ["Co", "3a", 0, 0, 0.319], ["Co", "3a", 0, 0, 0.8187], ["Co", "9b", 0.1668, 0.8332, 0.4015], ["Co", "9b", 0.1678, 0.8322, 0.9026], ["Ir", "3a", 0, 0, 0.6356]]}}, "run_times": {"relaxation_and_ground_state": ["The learned potential PET-OMat, first guess at the structure, which DFT may not use (12 atoms): 8 s on 4 vCPUs (AMD EPYC).", "r²SCAN single point (12 atoms, 64 k-points, spin-polarised): 49 s on 4 vCPUs (Intel Xeon).", "r²SCAN single point (24 atoms, 128 k-points, spin-polarised, light settings): 65 s on 16 vCPUs (Intel Xeon).", "r²SCAN relaxation, 7 runs (spin-polarised): from 48 s (12 atoms, 256 k-points, 7 steps) to 2.0 min (24 atoms, 128 k-points, 13 steps) on 16 vCPUs (Intel Xeon), summing to 11 min.", "r²SCAN single point, 11 runs (12 atoms): from 23 s (64 k-points, spin-polarised) to 83 s (256 k-points, spin-polarised, light settings) on 4 vCPUs (Intel Xeon), summing to 8.9 min.", "r²SCAN single point, 15 runs (spin-polarised): from 27 s (12 atoms, 500 k-points) to 1.7 min (24 atoms, 128 k-points, light settings) on 16 vCPUs (Intel Xeon), summing to 13 min.", "r²SCAN single point with band energies (12 atoms, 784 k-points, bands at 154 k-points, spin-polarised): 85 s on 16 vCPUs (Intel Xeon).", "r²SCAN single point with density of states (12 atoms, 108 k-points, 864-point k-mesh for the density of states, spin-polarised): 28 s on 16 vCPUs (Intel Xeon).", "r²SCAN+SOC single point with density of states (12 atoms, 108 k-points, 864-point k-mesh for the density of states): 1.7 min on 16 vCPUs (Intel Xeon).", "Together these used 8.2 vCPU-hours."]}}